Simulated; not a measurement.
{"formula": "LaNiNb2N4", "space_group": "Cmcm", "property": "relaxed structure and formation energy", "method": {"name": "r²SCAN", "program": "dft", "known_error": "On compounds other than oxides and halides in our tests, it missed measured formation enthalpies by 0.06 eV per atom and volumes by 1.6% on average. Its competing phases and elements may have used any of our builds. Put on one zero, their energies agreed within 0.13 meV per atom in nine of ten, but about one magnetic run in fifty ended in another state."}, "notes": ["A learned potential took the relaxation's first steps, and DFT finished it. No distortion of lower symmetry was looked for, except any that an order of spins or orbitals brings, so the crystal may be unstable against one.", "The hull is built from a list of measured and predicted phases of these elements, in the same method. Most of those were relaxed by a learned potential and then loosely by DFT, which in a few left the potential's cell as it was.", "In our tests the cohesive energies of 22 transition metals missed by 0.4 eV per atom on average, and a compound carries its elements' errors in proportion.", "The states at the Fermi level are averaged over about 0.1 eV.", "A label such as N1 counts that element's sites, in the structure's order.", "Our list of phases has no other structure of this formula, so none was compared."], "structure": {"cell": {"a": 3.239, "b": 10.733, "c": 10.805}, "sites": [["La", "4c", 0, 0.1039, 0.25], ["Ni", "4c", 0, 0.8357, 0.25], ["Nb", "8f", 0, 0.3687, 0.0563], ["N", "4a", 0, 0, 0], ["N", "4c", 0, 0.4386, 0.25], ["N", "8f", 0, 0.2703, 0.6068]], "relaxed_in": "r²SCAN", "before_relaxation": {"source": "a calculated one from the Alexandria database", "space_group": "Cmcm", "cell": {"a": 3.256, "b": 10.795, "c": 10.889}, "sites": [["La", "4c", 0, 0.1046, 0.25], ["Ni", "4c", 0, 0.8367, 0.25], ["Nb", "8f", 0, 0.3686, 0.0562], ["N", "4a", 0, 0, 0], ["N", "4c", 0, 0.4407, 0.25], ["N", "8f", 0, 0.2705, 0.6083]]}}, "values": {"formation_energy_eV_per_atom": -1.126, "energy_above_hull_meV_per_atom": 65, "cohesive_energy_eV_per_atom": 6.2, "band_gap_eV": 0.0, "states_at_fermi_level_per_eV_per_atom": 0.11, "unenhanced_sommerfeld_coefficient_mJ_per_K2_per_mol_of_atoms": 0.26, "density_g_per_cm3": 7.77, "volume_Å3_per_atom": 11.74, "magnetic_order": "none", "dimensions_of_bonding": 3, "is_polar": false, "nearest_neighbours_Å": {"Ni–N": 1.92, "Nb–N": 2.05, "La–N": 2.4}, "neighbours": {"La": "8 N (2 at 2.40, 4 at 2.62 and 2 at 2.92 Å), 3 Ni (1 at 2.88 and 2 at 2.97 Å), 2 La at 3.24 Å and 10 Nb (2 at 3.53, 4 at 3.66 and 4 at 3.70 Å) [1 more N at 3.59 Å]", "Ni": "4 N (2 at 1.92 and 2 at 1.96 Å), 4 Nb at 2.67 Å and 3 La (1 at 2.88 and 2 at 2.97 Å) [NiN₄ tetrahedron]", "Nb": "6 N at 2.05 to 2.27 Å, 2 Ni at 2.67 Å, 5 Nb (1 at 3.07, 2 at 3.24 and 2 at 3.26 Å) and 5 La (1 at 3.53, 2 at 3.66 and 2 at 3.70 Å) [NbN₆ octahedron, uneven bonds, angles 82 to 95°]", "N1": "4 Nb at 2.23 Å and 2 La at 2.92 Å", "N2": "2 Ni at 1.96 Å (111° apart), 2 Nb at 2.22 Å and 2 La at 2.40 Å", "N3": "1 Ni at 1.92 Å, 3 Nb (1 at 2.05 and 2 at 2.27 Å) and 2 La at 2.62 Å"}, "shortest_distances_of_other_pairs_Å": {"Ni–Ni": 3.24}, "lowest_mixture_of_other_formulas": [{"formula": "La3Nb2N6", "space_group": "I4/mmm", "share_of_atoms": 0.458, "formation_energy_eV_per_atom": -1.561, "structure_is_from": "the Materials Project"}, {"formula": "Nb3N5", "space_group": "Cmcm", "share_of_atoms": 0.286, "formation_energy_eV_per_atom": -1.075, "structure_is_from": "the Materials Project"}, {"formula": "Nb5N6", "space_group": "P6_3/mcm", "share_of_atoms": 0.131, "formation_energy_eV_per_atom": -1.285, "structure_is_from": "the Materials Project"}, {"formula": "Ni", "share_of_atoms": 0.125}], "energy_above_that_mixture_meV_per_atom": 65}, "notes_on_the_results": {"notes": ["Through its 8 N, La shares faces with 2 La, edges with 3 Ni and 10 Nb, and corners with 2 La, 2 Ni and 4 Nb. Through its 4 N, Ni shares edges with 3 La and 4 Nb, and corners with 2 La, 2 Ni (Ni–N–Ni 111°) and 2 Nb. Through its 6 N, Nb shares edges with 5 La, 2 Ni and 5 Nb, and corners with 2 La, 1 Ni and 3 Nb (Nb–N–Nb 141 to 180°).", "The formation energy is relative to double hcp La, ferromagnetic fcc Ni, bcc Nb and N₂ molecules.", "No lower state came from starting with parallel or opposed spins.", "Its electrons could fill whole bands, but these overlap the next by at least 1.27 eV."]}, "run_times": {"relaxation_and_ground_state": ["The learned potential PET-OMat, first guess at the structure, which DFT may not use (16 atoms): 7 s on 4 vCPUs (AMD EPYC).", "r²SCAN single point, 2 runs (16 atoms): 9 s (192 k-points, light settings) and 17 s (80 k-points, spin-polarised) on 4 vCPUs (AMD EPYC).", "r²SCAN single point, 9 runs: from 6 s (16 atoms, 192 k-points, spin-polarised, light settings) to 72 s (32 atoms, 96 k-points, spin-polarised, light settings) on 16 vCPUs, summing to 3.9 min.", "r²SCAN relaxation (16 atoms, 216 k-points, 6 steps): 19 s on 16 vCPUs (Intel Xeon).", "r²SCAN single point with band energies (16 atoms, 240 k-points, bands at 240 k-points): 11 s on 16 vCPUs (AMD EPYC).", "Together these used 72 vCPU-minutes."]}}